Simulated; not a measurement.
{"case": "Sn in place of Ge or Si at the interface of CoSi₂(001) on Si₀.₅Ge₀.₅(001)", "method": "The results below are calculated by density functional theory, and not measured. Each follows the name of its functional. The learned potential PET-MAD relaxed 235 starting structures. From its lowest, r²SCAN in our DFT code (PAW, 500 eV, Gaussian smearing of 0.1 eV) relaxed 16 to 0.02 eV/Å on a shifted 3×3 k-mesh, and gave the listed sites' values on 5×5. The slab has a dipole correction. Its two ends are held, at the distance that PET-MAD's relaxation or else the clean cell gave, unless r²SCAN's stress across it was over 0.3 GPa and so reset that. HSE06, also in our DFT code, ran on the whole cell at r²SCAN's structures. Its value is its difference from r²SCAN on 3×3, added to r²SCAN's. Taking that on 2×2 instead moves the energies and shifts that are given by up to 0.05 eV. For 5 of HSE06's sites our DFT code warned that a state with a gap or unpaired electrons might lie lower, which wasn't pursued. Band edges are the bulk crystal's in the same functional, placed in the cell by the potential at its atoms. For the lower density, only each region's lowest site, and any undistorted rival of a distorted one, were relaxed again by r²SCAN in a wider cell, with spin where they had it and values on 3×3. The meshes leave a change of under about 0.03 eV between the densities unresolved. A site has spin only where a moment is given. Nothing has spin–orbit coupling.", "check_against_measurements": "This method failed its check against measurements: r²SCAN missed 14 segregation and partition energies at silicides and germanides by 0.46 eV (root mean square), against 0.28 eV for guessing zero, though nearly all of those rest on one study each and about half weren't at equilibrium. Its shifts at the lowest site missed 22 measured changes in the effective barrier, mostly at unknown densities of dopant, by 0.26 eV, against 0.29 eV for guessing no change, and had the right sign for only 11 of the 15 that were 0.1 eV or more. No measurement tested the segregation energy from the semiconductor's interior, which site is lowest, the barriers themselves, or any value in HSE06 or at the lower density.", "numerical_checks": "In 24 cases at contacts, r²SCAN single points in VASP came within 0.08 eV of our DFT code's for one segregation energy each and any shift, and a finer k-mesh moved those by up to 0.04 eV. A longer search found no lower site for that energy but for a form of Se in Si that only a dense sheet can take. A slab thinner by a fifth moved four dopants' energies at one contact by up to 0.07 eV from the semiconductor's interior and 0.13 eV from the metal's.", "limits": "This is one ordered interface at 0 K, with one dopant atom in each cell. It has no steps, dislocations, vacancies, clusters or second phases, which can dominate a real sample, and nothing tests whether so much of the dopant would dissolve.", "interface": "Calculated figures here are r²SCAN's, unless another method is named. CoSi₂ (fluorite type, space group Fm-3m, with a = 5.32 Å before straining) is laid with its (001) face on Si₀.₅Ge₀.₅(001), and its [1 0 0] direction along the semiconductor's [1 0 0]. The semiconductor has r²SCAN's own lattice, and the contact is strained to fit it, by +4.4% both along that direction and across it. That leaves it under a mean tension of 6.9 GPa, which a relaxed film lacks. That stress lowers a dopant's energy inside the contact by about 0.21 eV for each 5 Å³ that it adds, and does the opposite for one that shrinks the crystal. The SiGe is an ordered stand-in for the random alloy, in which every atom has two Si and two Ge neighbours. The Si₀.₅Ge₀.₅ ends in a plane of 2 Si and 2 Ge. The next plane has 2 Si, and the one over it 8 Si. At the interface, 2 Si lie off the contact's own sites, and are counted with it. The bonds from the semiconductor to the contact, up to 1.2 times the sum of the covalent radii, are 4 Si–Si of 2.29 to 2.39 Å and 4 Ge–Si of 2.34 to 2.42 Å. The slab has 29 Å of the semiconductor under 14 Å of the contact. The contact's far face is held on the strained crystal's sites, and is bare. Hydrogen closes every bond of the semiconductor's far face. The learned potential PET-MAD searched over where each crystal ends and how the two lie, with single atoms of Co and Si added or removed, and r²SCAN relaxed 10 of its lowest structures. The lowest of those was taken. Short anneals with that potential then found no lower arrangement of the same atoms. The search may have missed a lower structure, and kept only abrupt ones, so any mixing or further reaction of the two crystals is left out. The structure wasn't compared with a measured one.", "definitions": "The segregation energy is that of the cell with Sn on the lowest site found at the interface, less that with it on the lowest found in one side's interior, both in place of Ge or Si. It is negative where the dopant prefers the interface, which reaches from about 3.9 Å under the boundary to 3.8 Å over it. The boundary is the height at which Si₀.₅Ge₀.₅, below, meets CoSi₂. The energies in sites count from that lowest site at the interface. Every cell is neutral and has one dopant, so in an interior too the dopants form a sheet. Its carriers can pass to the other side, 1 to 2 nm away, so that reference isn't a bulk crystal's at a set Fermi level. The shift is the doped cell's barrier for electrons less the clean cell's, from the electrostatic potential at the deep atoms of each side, so that it includes any band bending in the first 1 to 2 nm. The barrier for holes changes by as much the other way. A barrier lies between the Fermi level and a band edge of bulk Si₀.₅Ge₀.₅, and is negative where the Fermi level is in that band. Sn was also tried in place of Co or as an interstitial, with DFT only where the potential put that near the lowest. Sites that replace different atoms are compared at the chemical potentials that the crystals Si, Ge and CoSi₂ set.", "warnings": ["In r²SCAN the fit leaves CoSi₂ under a mean tension of 6.9 GPa, which can move a misfitting dopant's energy there by tenths of an eV from a relaxed film's."], "dopant_density_in_1e14_per_cm2": 1.62, "segregation_energy_eV": {"from the interior of Si₀.₅Ge₀.₅": {"r2SCAN": -0.04, "HSE06": -0.03}, "from the interior of CoSi₂": {"r2SCAN": -0.95, "HSE06": -0.87}}, "electron_barrier_shift_eV": {"r2SCAN": 0.0, "HSE06": 0.0}, "lowest_site_at_the_interface": {"relaxed_in": "r2SCAN", "place": "the second atomic layer of Si₀.₅Ge₀.₅", "sort": "in place of Ge", "height_over_the_boundary_A": -1.8, "neighbours": "2 Si at 2.52 to 2.54 Å and 2 Ge at 2.56 to 2.57 Å", "replaces_atom": 82}, "partition_energy_eV": {"inside CoSi₂ less inside Si₀.₅Ge₀.₅": {"r2SCAN": 0.91, "HSE06": 0.83}}, "barriers_eV": {"r2SCAN": {"clean": {"for electrons": 0.4, "for holes": 0.2}, "doped": {"for electrons": 0.4, "for holes": 0.2}}, "HSE06": {"clean": {"for electrons": 0.59, "for holes": 0.34}, "doped": {"for electrons": 0.59, "for holes": 0.34}}}, "at_a_lower_density_in_r2SCAN": {"dopant_density_in_1e14_per_cm2": 0.81, "segregation_energy_eV": {"from the interior of Si₀.₅Ge₀.₅": -0.03, "from the interior of CoSi₂": -0.94}, "electron_barrier_shift_eV": 0.0, "neighbours_at_the_interface": "2 Si at 2.53 to 2.55 Å and 2 Ge at 2.56 to 2.58 Å"}, "sites": [{"relaxed_in": "r2SCAN", "place": "the interior of Si₀.₅Ge₀.₅", "sort": "in place of Si", "height_over_the_boundary_A": -15.7, "neighbours": "2 Si at 2.54 Å and 2 Ge at 2.57 Å", "replaces_atom": 44, "counts_as_the_interface": false, "energy_eV": {"r2SCAN": 0.04, "HSE06": 0.03}}, {"relaxed_in": "r2SCAN", "place": "the interior of Si₀.₅Ge₀.₅", "sort": "in place of Ge", "height_over_the_boundary_A": -15.7, "neighbours": "2 Si at 2.54 Å and 2 Ge at 2.56 Å", "replaces_atom": 46, "counts_as_the_interface": false, "energy_eV": {"r2SCAN": 0.05}}, {"relaxed_in": "r2SCAN", "place": "the seventh atomic layer of Si₀.₅Ge₀.₅", "sort": "in place of Si", "height_over_the_boundary_A": -8.8, "neighbours": "2 Si at 2.54 Å and 2 Ge at 2.57 Å", "replaces_atom": 55, "counts_as_the_interface": false, "energy_eV": {"r2SCAN": 0.04}}, {"relaxed_in": "r2SCAN", "place": "the third atomic layer of Si₀.₅Ge₀.₅", "sort": "in place of Si", "height_over_the_boundary_A": -3.2, "neighbours": "2 Si at 2.52 to 2.54 Å and 2 Ge at 2.57 to 2.58 Å", "replaces_atom": 79, "counts_as_the_interface": true, "energy_eV": {"r2SCAN": 0.05, "HSE06": 0.04}, "electron_barrier_shift_eV": {"r2SCAN": -0.01, "HSE06": -0.01}}, {"relaxed_in": "r2SCAN", "place": "the third atomic layer of Si₀.₅Ge₀.₅", "sort": "in place of Ge", "height_over_the_boundary_A": -3.2, "neighbours": "2 Si at 2.52 to 2.54 Å and 2 Ge at 2.57 to 2.58 Å", "replaces_atom": 81, "counts_as_the_interface": true, "energy_eV": {"r2SCAN": 0.05}, "electron_barrier_shift_eV": {"r2SCAN": -0.01}}, {"relaxed_in": "r2SCAN", "place": "the second atomic layer of Si₀.₅Ge₀.₅", "sort": "in place of Si", "height_over_the_boundary_A": -1.8, "neighbours": "2 Si at 2.52 to 2.54 Å and 2 Ge at 2.56 to 2.57 Å", "replaces_atom": 80, "counts_as_the_interface": true, "energy_eV": {"r2SCAN": 0.03, "HSE06": 0.03}, "electron_barrier_shift_eV": {"r2SCAN": -0.02, "HSE06": -0.02}}, {"relaxed_in": "r2SCAN", "place": "the second atomic layer of Si₀.₅Ge₀.₅", "sort": "in place of Ge", "height_over_the_boundary_A": -1.8, "neighbours": "2 Si at 2.52 to 2.54 Å and 2 Ge at 2.56 to 2.57 Å", "replaces_atom": 82, "counts_as_the_interface": true, "energy_eV": {"r2SCAN": 0.0, "HSE06": 0.0}, "electron_barrier_shift_eV": {"r2SCAN": 0.0, "HSE06": 0.0}}, {"relaxed_in": "r2SCAN", "place": "the first atomic layer of Si₀.₅Ge₀.₅", "sort": "in place of Ge", "height_over_the_boundary_A": -0.5, "neighbours": "3 Si at 2.54 to 2.57 Å and 1 Ge at 2.57 Å", "replaces_atom": 84, "counts_as_the_interface": true, "energy_eV": {"r2SCAN": 0.17}, "electron_barrier_shift_eV": {"r2SCAN": -0.02}}, {"relaxed_in": "r2SCAN", "place": "the interior of CoSi₂", "sort": "in place of Si", "height_over_the_boundary_A": 9.5, "neighbours": "4 Co at 2.46 to 2.47 Å and 6 Si at 2.68 to 2.84 Å", "replaces_atom": 136, "counts_as_the_interface": false, "energy_eV": {"r2SCAN": 0.95, "HSE06": 0.87}}], "change_in_an_electrons_potential_energy": {"about": "In r²SCAN, with the dopant on that lowest site: the median over the other atoms in slices of 4 Å, against the deep atoms of Si₀.₅Ge₀.₅.", "height_over_the_boundary_A": [-29, -25, -22, -19, -14, -10, -6, -2, 2, 6, 10, 13], "eV": [0.0, 0.0, 0.0, 0.0, 0.0, 0.0, -0.01, 0.0, -0.01, 0.0, 0.0, 0.0]}, "structures": {"about": "Cartesian positions in Å, both relaxed in r²SCAN. The doped one has the lowest site at the interface, and began from PET-MAD's relaxed structure. Atoms count from 1.", "cell": [[5.5488, 5.5488, 0.0], [-5.5488, 5.5488, 0.0], [0.0, 0.0, 58.5218]], "boundary_z": 37.38, "held_atoms": [1, 2, 3, 5, 17, 18, 19, 21, 33, 34, 35, 36, 37, 38, 39, 40, 140, 141, 142, 148, 149, 150, 156, 157, 158, 164, 165, 166], "clean": ["Si -1.168 4.295 7.867", "Ge 1.553 7.168 7.828", "Si -0.082 8.240 9.183", "Si -1.411 6.861 10.554", "Ge -2.792 5.506 9.125", "Ge 1.311 9.671 10.528", "Si 5.502 5.513 11.938", "Si -1.378 9.678 13.321", "Ge -2.764 8.304 11.919", "Ge 1.336 1.368 13.312", "Si -0.050 2.745 14.710", "Si 4.167 6.909 16.096", "Ge 2.784 5.526 14.701", "Ge 1.335 4.140 16.093", "Si -0.050 5.525 17.485", "Ge 2.783 8.302 17.483", "Si -1.167 9.845 7.867", "Ge 1.554 1.619 7.828", "Si -0.081 2.692 9.183", "Si 4.139 6.861 10.554", "Ge 2.757 5.506 9.125", "Ge 1.312 4.122 10.528", "Si -0.046 5.514 11.938", "Si -1.378 4.130 13.321", "Ge 2.785 8.304 11.919", "Ge 1.336 6.917 13.312", "Si -0.050 8.294 14.710", "Si -1.382 6.909 16.096", "Ge -2.765 5.526 14.701", "Ge 1.335 9.689 16.093", "Si 5.499 5.525 17.485", "Ge -2.765 8.302 17.483", "H -0.083 5.286 7.658", "H -1.570 3.881 6.498", "H 1.099 6.715 6.441", "H 2.569 8.284 7.572", "H -1.569 9.432 6.498", "H -0.082 10.836 7.658", "H 2.572 2.734 7.573", "H 1.099 1.168 6.441", "Si -1.381 4.140 18.874", "Ge 1.334 6.916 18.873", "Si -0.050 8.304 20.263", "Si -1.382 6.918 21.651", "Ge -2.766 5.530 20.262", "Ge 1.334 9.693 21.653", "Si 5.498 5.534 23.042", "Si -1.382 9.697 24.431", "Ge -2.765 8.307 23.041", "Ge 1.333 1.373 24.431", "Si -0.049 2.764 25.820", "Si 4.166 6.925 27.204", "Ge 2.780 5.534 25.820", "Ge 1.334 4.151 27.216", "Si -0.056 5.545 28.598", "Ge -2.761 2.760 28.600", "Si -1.381 9.689 18.874", "Ge 1.334 1.367 18.873", "Si -0.050 2.755 20.263", "Si 4.167 6.918 21.652", "Ge 2.783 5.530 20.262", "Ge 1.334 4.145 21.653", "Si -0.051 5.534 23.042", "Si -1.382 4.148 24.431", "Ge 2.784 8.307 23.041", "Ge 1.333 6.922 24.431", "Si -0.049 8.313 25.820", "Si -1.383 6.925 27.204", "Ge -2.768 5.534 25.820", "Ge 1.334 9.699 27.216", "Si 5.493 5.545 28.598", "Ge -2.761 8.309 28.600", "Si -1.382 4.156 29.988", "Ge 1.332 6.929 29.989", "Si -0.039 8.332 31.377", "Si -1.385 6.933 32.724", "Ge -2.782 5.529 31.378", "Ge 1.334 9.704 32.811", "Si 5.463 5.586 34.149", "Si 4.172 4.173 35.545", "Ge -2.724 8.289 34.161", "Ge 1.326 1.393 35.547", "Si 0.040 2.882 36.912", "Ge 2.626 5.392 36.900", "Si -3.279 5.077 39.275", "Si 5.376 5.679 39.401", "Co 1.346 6.929 40.480", "Si 2.763 8.290 41.833", "Si -0.056 8.303 41.805", "Co 1.348 4.157 43.040", "Si 2.729 5.538 44.360", "Si -0.033 5.538 44.366", "Si 0.428 8.790 39.238", "Si -2.690 8.188 39.405", "Co -1.428 4.158 40.479", "Si -0.069 5.572 41.832", "Si -2.796 5.562 41.812", "Co 4.122 6.932 43.100", "Si -0.033 2.777 44.358", "Si 2.729 8.325 44.367", "Si -1.434 6.941 37.823", "Si -1.382 9.705 29.988", "Ge 1.332 1.381 29.989", "Si -0.039 2.783 31.377", "Si -1.385 1.384 32.724", "Ge 2.767 5.529 31.377", "Ge 1.334 4.155 32.811", "Si -0.085 5.586 34.149", "Si -1.376 4.173 35.545", "Ge -2.724 2.740 34.161", "Ge 1.327 6.942 35.547", "Si 0.040 8.430 36.912", "Ge -2.923 5.392 36.900", "Si 2.270 5.076 39.275", "Si -0.173 5.679 39.401", "Co 1.346 1.380 40.480", "Si -2.786 8.290 41.833", "Si -0.056 2.754 41.805", "Co 1.348 9.706 43.040", "Si -2.820 5.538 44.360", "Si 5.515 5.538 44.366", "Si 0.428 3.241 39.238", "Si 2.859 8.188 39.405", "Co 4.121 4.158 40.479", "Si 5.480 5.572 41.832", "Si 2.753 5.562 41.812", "Co -1.427 6.932 43.100", "Si -0.033 8.325 44.358", "Si 2.729 2.776 44.367", "Si 4.115 6.941 37.823", "Co -1.427 4.157 45.639", "Co 1.348 1.383 45.639", "Co 1.348 6.932 45.639", "Co 4.122 4.157 45.639", "Si -0.037 5.542 46.917", "Si -2.815 5.543 46.927", "Co 4.122 6.932 48.193", "Si -0.040 2.770 49.479", "Si 2.735 8.318 49.486", "Co 4.122 4.157 50.751", "Si 5.509 5.544 52.022", "Si 2.734 5.544 52.022", "Si 2.732 2.773 46.917", "Si -0.038 2.771 46.927", "Co 1.347 9.706 48.196", "Si -2.814 5.545 49.479", "Si 5.508 5.545 49.486", "Co 1.347 6.932 50.751", "Si 2.735 8.318 52.022", "Si -0.041 8.318 52.022", "Si 2.732 8.321 46.917", "Si -0.038 8.320 46.927", "Co 1.347 4.157 48.196", "Si 2.735 5.545 49.479", "Si -0.041 5.545 49.486", "Co 1.347 1.383 50.751", "Si 2.735 2.769 52.022", "Si -0.041 2.770 52.022", "Si 5.511 5.542 46.917", "Si 2.733 5.543 46.927", "Co -1.427 6.932 48.193", "Si -0.040 8.319 49.479", "Si 2.735 2.769 49.486", "Co -1.427 4.157 50.751", "Si -0.040 5.544 52.022", "Si -2.815 5.544 52.022"], "doped": ["Si -1.168 4.295 7.785", "Ge 1.553 7.168 7.745", "Si -0.082 8.240 9.100", "Si -1.410 6.860 10.471", "Ge -2.792 5.506 9.043", "Ge 1.311 9.670 10.445", "Si 5.502 5.513 11.854", "Si -1.379 9.677 13.237", "Ge -2.764 8.304 11.835", "Ge 1.336 1.367 13.227", "Si -0.050 2.744 14.625", "Si 4.167 6.908 16.012", "Ge 2.783 5.524 14.617", "Ge 1.334 4.138 16.008", "Si -0.051 5.523 17.399", "Ge 2.783 8.301 17.397", "Si -1.167 9.845 7.785", "Ge 1.554 1.619 7.746", "Si -0.081 2.692 9.101", "Si 4.139 6.861 10.471", "Ge 2.757 5.507 9.042", "Ge 1.312 4.122 10.445", "Si -0.046 5.513 11.854", "Si -1.379 4.129 13.237", "Ge 2.785 8.304 11.835", "Ge 1.336 6.916 13.228", "Si -0.050 8.293 14.625", "Si -1.382 6.908 16.011", "Ge -2.766 5.525 14.616", "Ge 1.334 9.688 16.008", "Si 5.499 5.524 17.400", "Ge -2.766 8.300 17.398", "H -0.083 5.286 7.576", "H -1.570 3.881 6.416", "H 1.099 6.715 6.359", "H 2.569 8.284 7.490", "H -1.569 9.432 6.416", "H -0.082 10.836 7.576", "H 2.572 2.734 7.491", "H 1.099 1.168 6.359", "Si -1.382 4.138 18.789", "Ge 1.333 6.915 18.785", "Si -0.050 8.301 20.176", "Si -1.381 6.917 21.565", "Ge -2.766 5.528 20.177", "Ge 1.333 9.690 21.566", "Si 5.496 5.530 22.953", "Si -1.382 9.695 24.346", "Ge -2.764 8.307 22.953", "Ge 1.333 1.372 24.335", "Si -0.046 2.759 25.728", "Si 4.173 6.924 27.116", "Ge 2.781 5.532 25.738", "Ge 1.333 4.142 27.128", "Si -0.064 5.535 28.500", "Ge -2.752 2.767 28.503", "Si -1.382 9.687 18.788", "Ge 1.334 1.366 18.788", "Si -0.051 2.754 20.178", "Si 4.165 6.916 21.565", "Ge 2.781 5.529 20.175", "Ge 1.333 4.144 21.566", "Si -0.051 5.532 22.957", "Si -1.383 4.146 24.345", "Ge 2.783 8.304 22.957", "Ge 1.333 6.920 24.349", "Si -0.050 8.312 25.738", "Si -1.390 6.923 27.115", "Ge -2.773 5.536 25.728", "Ge 1.334 9.704 27.129", "Si 5.494 5.545 28.520", "Ge -2.763 8.306 28.521", "Si -1.382 4.154 29.911", "Ge 1.331 6.927 29.861", "Si -0.019 8.312 31.268", "Si -1.354 6.930 32.635", "Ge -2.780 5.526 31.309", "Ge 1.338 9.672 32.722", "Si 5.397 5.515 34.011", "Si 4.173 4.172 35.498", "Ge -2.652 8.350 34.028", "Sn 1.329 1.395 35.500", "Si 0.002 2.972 36.955", "Ge 2.638 5.403 36.871", "Si -3.274 5.066 39.298", "Si 5.373 5.684 39.389", "Co 1.344 6.929 40.485", "Si 2.759 8.287 41.840", "Si -0.058 8.308 41.802", "Co 1.348 4.154 43.041", "Si 2.727 5.536 44.361", "Si -0.034 5.539 44.367", "Si 0.424 8.787 39.223", "Si -2.690 8.182 39.392", "Co -1.430 4.159 40.496", "Si -0.069 5.574 41.839", "Si -2.797 5.567 41.819", "Co 4.120 6.926 43.100", "Si -0.035 2.774 44.360", "Si 2.727 8.325 44.367", "Si -1.441 6.919 37.807", "Si -1.383 9.703 29.909", "Ge 1.332 1.378 29.917", "Si -0.043 2.780 31.309", "Si -1.417 1.379 32.635", "Ge 2.744 5.542 31.269", "Ge 1.334 4.174 32.726", "Si -0.081 5.589 34.100", "Si -1.376 4.175 35.508", "Ge -2.724 2.733 34.115", "Ge 1.326 6.940 35.511", "Si 0.026 8.416 36.882", "Ge -2.895 5.298 36.937", "Si 2.268 5.078 39.261", "Si -0.176 5.684 39.409", "Co 1.345 1.380 40.474", "Si -2.785 8.292 41.827", "Si -0.059 2.750 41.811", "Co 1.345 9.710 43.041", "Si -2.820 5.540 44.362", "Si 5.514 5.538 44.367", "Si 0.420 3.254 39.266", "Si 2.855 8.185 39.414", "Co 4.119 4.158 40.465", "Si 5.476 5.570 41.826", "Si 2.750 5.557 41.808", "Co -1.427 6.938 43.101", "Si -0.033 8.328 44.359", "Si 2.727 2.776 44.367", "Si 4.114 6.962 37.812", "Co -1.428 4.157 45.639", "Co 1.347 1.383 45.640", "Co 1.347 6.932 45.639", "Co 4.121 4.158 45.641", "Si -0.038 5.542 46.917", "Si -2.816 5.544 46.928", "Co 4.121 6.932 48.193", "Si -0.040 2.770 49.479", "Si 2.735 8.318 49.486", "Co 4.122 4.157 50.751", "Si 5.509 5.544 52.022", "Si 2.734 5.544 52.022", "Si 2.732 2.773 46.918", "Si -0.039 2.772 46.928", "Co 1.348 9.706 48.197", "Si -2.814 5.545 49.479", "Si 5.508 5.546 49.486", "Co 1.347 6.932 50.751", "Si 2.735 8.318 52.022", "Si -0.041 8.318 52.022", "Si 2.731 8.321 46.917", "Si -0.039 8.321 46.927", "Co 1.347 4.158 48.197", "Si 2.735 5.545 49.479", "Si -0.041 5.546 49.486", "Co 1.347 1.383 50.751", "Si 2.735 2.769 52.022", "Si -0.041 2.770 52.022", "Si 5.511 5.542 46.918", "Si 2.732 5.543 46.928", "Co -1.427 6.932 48.193", "Si -0.040 8.319 49.479", "Si 2.735 2.769 49.486", "Co -1.427 4.157 50.751", "Si -0.040 5.544 52.022", "Si -2.815 5.544 52.022"]}, "run_times": ["r²SCAN relaxation in our DFT code, 19 runs (166 atoms): 219 to 536 s each on 16 vCPUs (AMD EPYC).", "search of the dopant's sites with the learned potential PET-MAD (166 atoms): 415 s on 16 vCPUs (Intel Xeon).", "r²SCAN single point in our DFT code, 30 runs (2 to 166 atoms): 5 to 689 s each on 16 vCPUs (AMD EPYC).", "HSE06 single point in our DFT code, 12 runs (166 atoms): 192 to 804 s each on 32 vCPUs (AMD EPYC).", "HSE06 single point in our DFT code, 2 runs (2 atoms): 6 to 7 s each on 16 vCPUs (AMD EPYC).", "r²SCAN relaxation in our DFT code, 5 runs (332 atoms): 211 to 534 s each on 32 vCPUs (AMD EPYC).", "r²SCAN single point in our DFT code, 4 runs (332 atoms): 198 to 599 s each on 32 vCPUs (AMD EPYC).", "r²SCAN band edges of a bulk crystal in our DFT code, 2 runs (4 atoms): 8 to 9 s each on 16 vCPUs (AMD EPYC).", "HSE06 band edges of a bulk crystal in our DFT code (4 atoms): 20 s on 16 vCPUs (AMD EPYC)."]}